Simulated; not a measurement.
{"formula": "La2FeIr4Ge3", "space_group": "P-4m2", "property": "magnetic ground state among collinear orders", "method": {"name": "r²SCAN", "program": "dft", "known_error": "On metals of V to Ni other than oxides and halides in our tests, it told rightly whether a magnet has a net moment or is an antiferromagnet in 82 of 96, made strong magnets' net moments 14% too large on average, and gave moments to 13 of 22 that have no magnetic order. Its competing phases and elements may have used any of our builds. Put on one zero, their energies agreed within 0.13 meV per atom in nine of ten, but about one magnetic run in fifty ended in another state."}, "notes": ["The moments are spins alone, and a site's is that within a sphere whose radius is about 0.4 of its atom's shortest bond.", "The values with spin–orbit coupling rest on a further run, with no atom moved and the spins started along c. All the others leave it out.", "r²SCAN puts the magnetic metals Cr, Fe and Co too low in energy beside many of their compounds, so one that has been made can seem unstable, most of all where that element is among its competing phases.", "Plain r²SCAN's moments in the antiferromagnetic metals that we tested were about right where the measured ones are large, but 1 to 2 μB too high where those are about 2 μB or less. Plain r²SCAN also gives moments, small or large, to many metals that have no magnetic order."], "caution": "Some of these results are doubtful; see the notes after them.", "values": {"magnetic_order": "antiferromagnetic", "kind_of_order_is_decided_in_this_method": true, "net_moment_μB_per_formula_unit": 0.0, "site_moments_μB": {"Fe": [3.04, -3.04]}, "with_spin_orbit": {"sizes_of_spin_moments_μB": {"Fe": 3.04}}, "without_it_on_the_same_k_points": {"sizes_of_spin_moments_μB": {"Fe": 3.05}}, "list_of_orders": [{"order": "the ground state's order (spins opposed in all of the Fe–Fe pairs at 4.23 Å and all at 10.32 Å)", "energy_meV_per_magnetic_atom": -54}, {"order": "spins opposed in 3/4 of the Fe–Fe pairs at 4.23 Å and all at 10.32 Å", "energy_meV_per_magnetic_atom": -53}, {"order": "spins opposed in half of the Fe–Fe pairs at 4.23 Å and all at 10.32 Å", "energy_meV_per_magnetic_atom": -53}, {"order": "spins opposed in 3/4 of the Fe–Fe pairs at 4.23 Å and half at 10.32 Å", "energy_meV_per_magnetic_atom": -47}, {"order": "parallel spins", "energy_meV_per_magnetic_atom": 0}]}, "structure": {"cell": {"a": 4.238, "c": 10.297}, "sites": [["La", "2g", 0, 0.5, 0.2477], ["Fe", "1a", 0, 0, 0], ["Ir", "1c", 0.5, 0.5, 0.5], ["Ir", "1d", 0, 0, 0.5], ["Ir", "2g", 0, 0.5, 0.8714], ["Ge", "1b", 0.5, 0.5, 0], ["Ge", "2g", 0, 0.5, 0.6294]], "relaxed_in": "r²SCAN", "starting_structure": "a calculated one from the Alexandria database"}, "ground_state": {"method": "r²SCAN", "program": "dft", "energy_above_hull_meV_per_atom": 10}, "notes_on_the_results": {"notes": ["By their coarse meshes of k-points, the list's energies can be several meV off.", "Spins are opposed in all of the Fe–Fe pairs at 4.24 Å and in none at 5.99 Å. The spins form alternating (111) layers, 2.9 Å apart.", "This is the lowest state found from ten collinear starts. The list's distances and energies, per Fe, are from rougher runs with fewer k-points, on the structure relaxed from parallel spins. With the two compared states relaxed and with the full k-points, this state lies 72 meV per Fe below parallel spins. The list leaves out further states, from −35 up."]}}